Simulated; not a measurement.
{"series": "MoSSe (S–Mo–Se from the bottom) on one layer, antiparallel, on a common lattice", "what_changes": "the lower layer", "about": "These values are gathered from the members' own records, and the series may have further members that aren't given here. A pair of members is compared in the methods that have both. The methods disagree on it if two put it in opposite orders, each by more than any stated margin, and it's otherwise too close to tell if one is within that margin. Signs are counted likewise. A percentage is null where the mean size is within the margin. Agreement between methods doesn't show that they're right.", "quantities": [{"quantity": "the barrier to sliding out of the lower hollow, in meV per cell"}, {"quantity": "the binding energy, in meV/Å²"}, {"quantity": "the spacing in the lower hollow, in Å", "methods_and_checks": ["Plane-wave PAW DFT in VASP, for free-standing layers with static nuclei, each in its method's own structure. Any values in HSE06 or the RPA are instead single points on the r²SCAN+rVV10 structures. Each layer's type of structure is assumed, and it may never have been made in that form. r²SCAN+rVV10's steps are 10% off measured ones in bilayers and 20% in thicker stacks, for BN and dichalcogenides. It puts MoS₂'s above those of WS₂, MoSe₂ and WSe₂, where the one study of all four puts it lowest. Barriers, binding energies and gaps weren't checked against measurements, and the one wall's width that was is 51% too large. "], "members": [{"member": "MoSSe (Se–Mo–S from the bottom)", "r²SCAN+rVV10": 3.108, "LDA": 2.914}, {"member": "MoSSe (S–Mo–Se from the bottom)", "r²SCAN+rVV10": 3.188, "LDA": 2.983}, {"member": "MoSe₂", "r²SCAN+rVV10": 3.181, "LDA": 2.975}, {"member": "WSe₂", "r²SCAN+rVV10": 3.178, "LDA": 2.977}], "agreement": {"margin": 0.005, "all methods": {"on_each_member's_sign": {"agree": 4, "disagree": 0}, "on_each_pair's_order": {"agree": 5, "disagree": 0, "too_close_to_tell": 1}}, "LDA against r²SCAN+rVV10": {"on_each_member's_sign": {"agree": 4, "disagree": 0}, "on_each_pair's_order": {"agree": 5, "disagree": 0, "too_close_to_tell": 1}, "mean_difference": -0.202, "mean_absolute_difference_as_percent_of_the_mean_size": 6.4, "mean_absolute_difference_in_changes_between_members_as_percent_of_their_mean_size": 16.5}}}, {"quantity": "the gap in the hollow that is lower in r²SCAN+rVV10, in eV", "methods_and_checks": ["Plane-wave PAW DFT in VASP, for free-standing layers with static nuclei, each in its method's own structure. Any values in HSE06 or the RPA are instead single points on the r²SCAN+rVV10 structures. Each layer's type of structure is assumed, and it may never have been made in that form. r²SCAN+rVV10's steps are 10% off measured ones in bilayers and 20% in thicker stacks, for BN and dichalcogenides. It puts MoS₂'s above those of WS₂, MoSe₂ and WSe₂, where the one study of all four puts it lowest. Barriers, binding energies and gaps weren't checked against measurements, and the one wall's width that was is 51% too large. "], "members": [{"member": "MoSSe (Se–Mo–S from the bottom)", "r²SCAN+rVV10": 1.088, "LDA": 0.847, "HSE06": 1.495}, {"member": "MoSSe (S–Mo–Se from the bottom)", "r²SCAN+rVV10": 0.875, "LDA": 0.89, "HSE06": 1.232}, {"member": "MoSe₂", "r²SCAN+rVV10": 0.843, "LDA": 0.866, "HSE06": 1.164}, {"member": "WSe₂", "r²SCAN+rVV10": 0.691, "LDA": 0.802, "HSE06": 0.941}], "agreement": {"margin": 0.02, "all methods": {"on_each_member's_sign": {"agree": 4, "disagree": 0}, "on_each_pair's_order": {"agree": 4, "disagree": 1, "too_close_to_tell": 1}}, "LDA against r²SCAN+rVV10": {"on_each_member's_sign": {"agree": 4, "disagree": 0}, "on_each_pair's_order": {"agree": 4, "disagree": 1, "too_close_to_tell": 1}, "mean_difference": -0.023, "mean_absolute_difference_as_percent_of_the_mean_size": 11.2, "mean_absolute_difference_in_changes_between_members_as_percent_of_their_mean_size": 87.0}, "HSE06 against r²SCAN+rVV10": {"on_each_member's_sign": {"agree": 4, "disagree": 0}, "on_each_pair's_order": {"agree": 6, "disagree": 0}, "mean_difference": 0.334, "mean_absolute_difference_as_percent_of_the_mean_size": 38.2, "mean_absolute_difference_in_changes_between_members_as_percent_of_their_mean_size": 41.5}}}, {"quantity": "the size of the change in the potential's step between the two hollow stackings, in mV", "methods_and_checks": ["Plane-wave PAW DFT in VASP, for free-standing layers with static nuclei, each in its method's own structure. Any values in HSE06 or the RPA are instead single points on the r²SCAN+rVV10 structures. Each layer's type of structure is assumed, and it may never have been made in that form. r²SCAN+rVV10's steps are 10% off measured ones in bilayers and 20% in thicker stacks, for BN and dichalcogenides. It puts MoS₂'s above those of WS₂, MoSe₂ and WSe₂, where the one study of all four puts it lowest. Barriers, binding energies and gaps weren't checked against measurements, and the one wall's width that was is 51% too large. "], "members": [{"member": "MoSSe (S–Mo–Se from the bottom)", "r²SCAN+rVV10": 18.3, "LDA": 22.3, "HSE06-D3(BJ)": 14.2}, {"member": "MoSe₂", "r²SCAN+rVV10": 17.2, "LDA": 23.5, "HSE06-D3(BJ)": 13.3}, {"member": "WSe₂", "r²SCAN+rVV10": 15.3, "LDA": 18.7, "HSE06-D3(BJ)": 11.5}], "agreement": {"margin": 1.0, "all methods": {"on_each_member's_sign": {"agree": 3, "disagree": 0}, "on_each_pair's_order": {"agree": 1, "disagree": 1, "too_close_to_tell": 1}}, "LDA against r²SCAN+rVV10": {"on_each_member's_sign": {"agree": 3, "disagree": 0}, "on_each_pair's_order": {"agree": 2, "disagree": 1}, "mean_difference": 4.57, "mean_absolute_difference_as_percent_of_the_mean_size": 27.0, "mean_absolute_difference_in_changes_between_members_as_percent_of_their_mean_size": 96.7}, "HSE06-D3(BJ) against r²SCAN+rVV10": {"on_each_member's_sign": {"agree": 3, "disagree": 0}, "on_each_pair's_order": {"agree": 2, "disagree": 0, "too_close_to_tell": 1}, "mean_difference": -3.93, "mean_absolute_difference_as_percent_of_the_mean_size": 23.2, "mean_absolute_difference_in_changes_between_members_as_percent_of_their_mean_size": 10.0}}}]}